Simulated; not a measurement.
{"formula": "Tl2AgF6", "space_group": "P4_2/mnm", "property": "orbital make-up of the electronic states", "method": {"name": "r²SCAN, with Löwdin's projections of the states", "program": "our DFT code", "known_error": "In our tests on 61 crystals, our DFT code and VASP agreed within 0.05 eV on a centre and 1 point on a share nine times in ten, but another choice of orbitals often changes a share by 10 to 60% of itself, and typically moves a centre by 0.1 eV, or by 0.3 for an early metal's d and 0.7 for a metal's p."}, "notes": ["Our DFT code projects the states on free atoms' orbitals, made orthogonal by Löwdin's method, and our own script averages over energy, so counts and shares are approximate.", "A shell's centre is the mean energy of the middle 80% of its filled states, over all its element's atoms, and its marks are the means around their 10% and 90% points. Its count includes its share of the bonds, so a formally empty shell has one too.", "What a shell has below the lowest energy that is counted, as in the 2s bands of N, O and F, is left out, so its count can be short.", "Energies are from the Fermi level, and states are counted down to −12 eV, or −17 for Tl 6s. A shell may have gaps between its marks, so its centre is a mean and needn't be a level. Weight in a distant band can pull a mark far out, and the centre too.", "Densities of states are of both spins, and are converged to about 5%, except beside narrow peaks and in dips. Those at the Fermi level are averaged over about 0.1 eV, so beside a steep edge they take in its tail.", "The rest of the states lies in shells that aren't named, such as most elements' outer s, or in no orbital, as between the atoms. Most metals' empty p shells aren't projected on, so their neighbours' counts and shares take in part of that weight.", "These states are calculated without spin–orbit coupling, which would split Tl 6p."], "caution": "The crystal's structure or ground state is in some doubt; see the notes after the results.", "structure": {"cell": {"a": 5.289, "c": 10.939}, "sites": [["Tl", "4e", 0, 0, 0.3341], ["Ag", "2a", 0, 0, 0], ["F", "4f", 0.3127, 0.3127, 0], ["F", "8j", 0.2986, 0.2986, 0.3215]], "relaxed_in": "r²SCAN", "starting_structure": "a calculated one from the Alexandria database"}, "values": {"filled_shells": {"Tl 6s": {"electrons_per_atom": 1.0, "centre_eV": -5.6, "lower_mark_eV": -8.0, "upper_mark_eV": -0.4}, "Tl 6p": {"electrons_per_atom": 0.5, "centre_eV": -5.52, "lower_mark_eV": -6.5, "upper_mark_eV": -2.8}, "Ag 4d": {"electrons_per_atom": 9.9, "centre_eV": -1.86, "lower_mark_eV": -3.5, "upper_mark_eV": -1.3}, "F 2p": {"electrons_per_atom": 5.6, "centre_eV": -4.96, "lower_mark_eV": -6.9, "upper_mark_eV": -4.0}}, "states_at_the_fermi_level_per_eV_per_atom": 0.14, "mean_states_per_eV_per_atom_in_ranges_from_the_fermi_level": {"−1.5 to 0 eV": 0.35, "−0.3 to 0 eV": 0.13, "0 to 0.3 eV": 0.17, "0 to 1.5 eV": 0.2}, "shares_at_the_fermi_level_percent": {"Tl 6s": 51, "F 2p": 32, "Tl 6p": 6, "Ag 4d": 5, "the rest": 7}, "states_at_the_fermi_level_per_eV_per_atom_of_its_element": {"Tl 6s": 0.33, "Tl 6p": 0.04, "Ag 4d": 0.059, "F 2p": 0.068}}, "ground_state": {"method": "r²SCAN", "program": "our DFT code", "energy_above_hull_meV_per_atom": 82, "magnetic_order": "none"}, "notes_on_the_results": {"notes": ["Within 1.5 eV of the Fermi level the density of states, per eV and atom and averaged over about 0.1 eV, is highest (1.40) at −1.40 eV. It stays above half of that from −1.53 to −1.27 eV, which reaches beyond those 1.5 eV. Within 1.5 eV of the Fermi level it is lowest (0.062) at −0.85 eV.", "The remaining notes are on the crystal's structure and ground state.", "In our runs, under 1% of the halogen-rich crystals that began from a measured structure were metals without moments. So the real crystal may distort, split its valences or take moments, and have a gap, though HSE06 seldom opened one in such a metal's own structure."]}, "run_times": {"this_property": ["Our DFT code, r²SCAN single point with density of states (18 atoms, 196 k-points, 1,014-point k-mesh for the density of states): 32 s on 16 vCPUs (Intel Xeon)."]}}